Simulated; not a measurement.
{"formula": "Rb2PbMnI6", "space_group": "R-3", "property": "relaxed structure and formation energy", "method": {"name": "r²SCAN+U+rVV10 (U = 1.7 eV on Mn)", "program": "dft", "known_error": "On oxides and halides with a U in our tests, it missed measured formation enthalpies by 0.03 eV per atom and volumes by 2% on average. Its competing phases and elements may have used any of our builds. Put on one zero, their energies agreed within 0.13 meV per atom in nine of ten, but about one magnetic run in fifty ended in another state."}, "notes": ["A learned potential took the relaxation's first steps, and DFT finished it. No distortion of lower symmetry was looked for, except any that an order of spins or orbitals brings, so the crystal may be unstable against one.", "The values with spin–orbit coupling rest on a further run, with no atom moved and the spins started along c. All the others leave it out. In our tests on four compounds of Pb, formation energies lay 0.12 eV per atom below measured enthalpies on average without the coupling, and 0.03 below with it.", "The hull is built from a list of measured and predicted phases of these elements, in the same method. Most of those were relaxed by a learned potential and then loosely by DFT, which in a few left the potential's cell as it was.", "The energies of the metals with a U, and of O₂, F₂ and Cl₂, each have a shift that is fitted to measured formation enthalpies.", "The formation energy is relative to bcc Rb, fcc Pb, Mn's fitted energy and solid I₂.", "Our list of phases has no other structure of this formula, so none was compared.", "Its gap is called direct or indirect in the zone of the magnetic cell, which is twice as large as the crystal's primitive cell and folds its bands.", "In our tests on five chlorides and bromides, the gap in r²SCAN with a U was up to 1.5 eV too narrow.", "With spin–orbit coupling a gap in r²SCAN+U+rVV10 is usually too narrow, so it needn't be nearer the real one than the gap without.", "r²SCAN+U+rVV10 can choose the wrong magnetic order, or give one to a crystal that really has none."], "caution": "Some of these results are doubtful; see the notes after them.", "values": {"formation_energy_eV_per_atom": -1.132, "energy_above_hull_meV_per_atom": 43, "band_gap_eV": 2.62, "gap_is_direct": true, "least_direct_gap_eV": 2.62, "density_g_per_cm3": 4.72, "volume_Å3_per_atom": 42.0, "magnetic_order": "antiferromagnetic", "kind_of_order_is_decided_in_this_method": true, "net_moment_μB_per_formula_unit": 0.0, "formation_energy_with_spin_orbit_eV_per_atom": -1.095, "band_gap_with_spin_orbit_eV": 2.21, "dimensions_of_bonding": 3, "is_polar": false, "nearest_neighbours_Å": {"Mn–I": 2.91, "Pb–I": 3.19, "Rb–I": 3.62}, "neighbours": {"Rb": "9 I (3 at 3.62, 3 at 3.99 and 3 at 4.39 Å) [3 more I at 4.94 Å]", "Pb": "6 I at 3.19 Å [PbI₆ octahedron, angles 85 to 95°]", "Mn": "6 I at 2.91 Å [MnI₆ octahedron]", "I": "1 Mn at 2.91 Å, 1 Pb at 3.19 Å (Mn–I–Pb 155°) and 3 Rb (1 at 3.62, 1 at 3.99 and 1 at 4.39 Å)"}, "lowest_mixture_of_other_formulas": [{"formula": "RbPbI3", "space_group": "Pnma", "share_of_atoms": 0.5, "formation_energy_eV_per_atom": -1.152, "structure_is_from": "the Materials Project"}, {"formula": "Rb2MnI4", "space_group": "P2_1", "share_of_atoms": 0.35, "formation_energy_eV_per_atom": -1.347, "structure_is_by_analogy": true}, {"formula": "MnI2", "space_group": "P-3m1", "share_of_atoms": 0.15, "formation_energy_eV_per_atom": -0.848, "structure_is_from": "the Materials Project"}], "energy_above_that_mixture_meV_per_atom": 43}, "structure": {"cell": {"a": 8.549, "c": 19.907}, "sites": [["Rb", "6c", 0, 0, 0.2585], ["Pb", "3a", 0, 0, 0], ["Mn", "3b", 0, 0, 0.5], ["I", "18f", 0.0207, 0.4329, 0.2485]], "relaxed_in": "r²SCAN+U+rVV10 (U = 1.7 eV on Mn)", "before_relaxation": {"source": "a calculated one from the Alexandria database", "space_group": "R-3", "cell": {"a": 8.616, "c": 20.444}, "sites": [["Rb", "6c", 0, 0, 0.2634], ["Pb", "3a", 0, 0, 0], ["Mn", "3b", 0, 0, 0.5], ["I", "18f", 0.0226, 0.4387, 0.2474]]}}, "notes_on_the_results": {"notes": ["Through its 6 I, Pb shares corners with 6 Mn. Through its 6 I, Mn shares corners with 6 Pb. That count leaves out Rb.", "Occupations of the d shells' natural orbitals, out of 1 for each spin, with U = 1.7 eV on Mn: Mn, majority 1.00 × 3, 0.99 × 2 and minority 0.11 × 2, 0.02 × 3.", "Its band edges weren't searched for again with spin–orbit coupling, so its gap with that may be too wide."]}, "run_times": {"relaxation_and_ground_state": ["The learned potential PET-OMat, first guess at the structure, which DFT may not use (10 atoms): 7 s on 4 vCPUs (Intel Xeon).", "r²SCAN+U+rVV10 single point, 3 runs (10 atoms, spin-polarised): from 13 s (3×3×3 k-mesh) to 17 s (32 k-points, light settings) on 4 vCPUs (Intel Xeon), summing to 44 s.", "r²SCAN+U+rVV10 single point, 3 runs (20 atoms, 16 k-points, spin-polarised, light settings): 9 to 18 s each on 16 vCPUs (Intel Xeon), summing to 45 s.", "r²SCAN+U+rVV10 relaxation, 4 runs (spin-polarised): from 15 s (10 atoms, 3×3×3 k-mesh, 5 steps) to 55 s (20 atoms, 64 k-points, 2 steps) on 16 vCPUs (Intel Xeon), summing to 1.9 min.", "r²SCAN+U+rVV10 relaxation (20 atoms, 60 k-points, spin-polarised, 2 steps): 6.4 min on 32 vCPUs (Intel Xeon).", "r²SCAN+U+rVV10 single point (20 atoms, 60 k-points, spin-polarised): 11 min on 16 vCPUs (Intel Xeon).", "r²SCAN+U+rVV10 single point with band energies, 4 runs (20 atoms, spin-polarised): from 27 s (12 k-points, bands at 10 k-points) to 1.8 min (64 k-points, bands at 39 k-points) on 16 vCPUs (Intel Xeon), summing to 5.2 min.", "r²SCAN+U+rVV10+SOC single point with band energies (20 atoms, 12 k-points, bands at 10 k-points): 72 s on 16 vCPUs (Intel Xeon).", "Together these used 8.9 vCPU-hours."]}}